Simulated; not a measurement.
{"formula": "Na3CoMn3S8", "space_group": "R-3m", "property": "electric field gradients and quadrupole couplings", "method": {"name": "r²SCAN", "program": "dft", "known_error": "In our tests on 74 crystals, none a known magnet or with a U, 83 quadrupole couplings lay typically 10% from the measured ones, but small ones can be far off, and in four salts with nearly degenerate d orbitals Fe's Mössbauer splittings were mostly 1.6 to 3 times too large."}, "notes": ["The gradients are for atoms at rest. Vzz is the tensor's principal value of largest size. A coupling is the size of eQVzz/h, for the isotope's tabulated quadrupole moment Q (Stone, IAEA, INDC(NDS)-0833, 2021). A site's number counts its element's sites in the structure's order.", "The remaining notes are on the crystal's structure and ground state.", "Without a U, r²SCAN can turn an insulating sulfide or selenide with moments into a metal, as r²SCAN did GaV₄S₈ in our tests, though most such metals had no gap in HSE06 either.", "r²SCAN can give a metal moments that are too large, or that the real one lacks, and can choose the wrong order."], "caution": "Some of these results are doubtful; see the notes after them.", "structure": {"cell": {"a": 6.967, "c": 19.944}, "sites": [["Na", "9d", 0.5, 0, 0.5], ["Co", "3a", 0, 0, 0], ["Mn", "9e", 0.5, 0, 0], ["S", "6c", 0, 0, 0.2659], ["S", "18h", 0.1594, 0.8406, 0.0636]], "relaxed_in": "r²SCAN", "starting_structure": "a calculated one from the Alexandria database"}, "values": {"sites": {"Na": {"Vzz_1e21_V_per_m2": -0.79, "asymmetry": 0.32, "isotope": "23Na", "quadrupole_coupling_size_MHz": 1.99, "highest_NQR_line_MHz": 1.01}, "Co": {"Vzz_1e21_V_per_m2": -0.47, "asymmetry": 0.18, "isotope": "59Co", "quadrupole_coupling_size_MHz": 4.78, "highest_NQR_line_MHz": 1.02}, "Mn": {"Vzz_1e21_V_per_m2": -1.32, "asymmetry": 0.77, "isotope": "55Mn", "quadrupole_coupling_size_MHz": 10.6, "highest_NQR_line_MHz": 2.9}, "S1": {"Vzz_1e21_V_per_m2": -1.65, "asymmetry": 0.47, "isotope": "33S", "quadrupole_coupling_size_MHz": 2.77, "highest_NQR_line_MHz": 1.44}, "S2": {"Vzz_1e21_V_per_m2": -3.0, "asymmetry": 0.81, "isotope": "33S", "quadrupole_coupling_size_MHz": 5.03, "highest_NQR_line_MHz": 2.78}}}, "ground_state": {"method": "r²SCAN", "program": "dft", "energy_above_hull_meV_per_atom": 41, "magnetic_order": "ferrimagnetic"}, "notes_on_the_results": {"notes": ["At Co, Mn, S1 and S2, a coarser mesh of k-points may change the gradient by up to a quarter, or by 0.04 × 10²¹ V/m² where it is small.", "The gradients are those of the magnetic state, whose order, uneven filling of the orbitals or slight distortion can give a site a gradient or an asymmetry that the structure's symmetry forbids. Where it makes a site's atoms differ, the largest is given. Vzz runs from −0.79 to −0.74 at Na, from −1.32 to −0.98 at Mn and from −3.00 to −2.90 at S2. An NQR line leaves out the hyperfine field of that order, which would split it.", "Where the asymmetry is near 1, Vzz's sign and axis say little.", "The remaining notes are on the crystal's structure and ground state.", "In its magnetic order, a distortion strains the crystal by up to 0.8% and shifts atoms by up to 0.04 Å, which is averaged out in the structure that is given."]}, "run_times": {"this_property": ["r²SCAN single point with electric field gradients, 2 runs (15 atoms, spin-polarised): 77 s (7×7×7 k-mesh) and 1.7 min (648 k-points) on 16 vCPUs (Intel Xeon)."]}}